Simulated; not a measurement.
{"formula": "Sr2NdCu2GaO7", "space_group": "Ima2", "property": "magnetic ground state among collinear orders", "method": {"name": "r²SCAN", "program": "our DFT code", "known_error": "On insulators without a U in our tests, it told rightly whether a magnet has a net moment or is an antiferromagnet in 124 of 135, missed measured ordered moments by 0.4 μB on average, and gave an order to 9 of 22 that really have none. Its competing phases and elements may have used one too. Put on one zero, their energies agreed within 0.13 meV per atom in nine of ten, but about one magnetic run in fifty ended in another state."}, "notes": ["The moments are spins alone, and a site's is that within a sphere whose radius is about 0.4 of its atom's shortest bond.", "Nd is calculated as trivalent, with its 4f electrons held in the core, so their moment and levels are left out. Its PAW file is pslibrary's, regenerated with an added f projector that was set by agreement with VASP."], "caution": "Some of these results are doubtful; see the notes after them.", "values": {"magnetic_order_without_4f_moments": "antiferromagnetic", "kind_of_order_is_decided_in_this_method": true, "net_moment_without_4f_moments_μB_per_formula_unit": 0.0, "site_moments_without_4f_moments_μB": {"Cu": [0.51, -0.51]}, "list_of_orders": [{"order": "spins opposed in all of the Cu–Cu pairs at 3.48 Å, all at 3.86 Å, all at 3.88 Å, none at 5.21 Å and all at 8.06 Å", "energy_meV_per_magnetic_atom": -63}, {"order": "the ground state's order (spins opposed in all of the Cu–Cu pairs at 3.48 Å, all at 3.86 Å, all at 3.88 Å, none at 5.21 Å and none at 8.06 Å)", "energy_meV_per_magnetic_atom": -63}, {"order": "spins opposed in none of the Cu–Cu pairs at 3.48 Å, all at 3.86 Å, all at 3.88 Å, all at 5.21 Å and all at 8.06 Å", "energy_meV_per_magnetic_atom": -58}, {"order": "spins opposed in none of the Cu–Cu pairs at 3.48 Å, all at 3.86 Å, all at 3.88 Å, all at 5.21 Å and none at 8.06 Å", "energy_meV_per_magnetic_atom": -58}, {"order": "parallel spins (0.2 μB on Cu)", "energy_meV_per_magnetic_atom": 0}]}, "structure": {"cell": {"a": 23.022, "b": 5.535, "c": 5.424}, "sites": [["Sr", "8c", 0.1524, 0.0174, 0], ["Nd", "4a", 0, 0, 0.0033], ["Cu", "8c", 0.0756, 0.501, 0.0037], ["Ga", "4b", 0.25, 0.5705, 0.9637], ["O", "4b", 0.25, 0.6233, 0.6179], ["O", "8c", 0.0661, 0.2481, 0.2522], ["O", "8c", 0.0686, 0.7505, 0.7544], ["O", "8c", 0.1771, 0.046, 0.5275]], "relaxed_in": "r²SCAN", "starting_structure": "a calculated one from the Materials Project"}, "ground_state": {"method": "r²SCAN", "program": "our DFT code", "energy_above_hull_meV_per_atom": 0}, "notes_on_the_results": {"notes": ["By their coarse meshes of k-points, the list's energies can be several meV off.", "Spins are opposed in all of the Cu–Cu pairs at 3.48 Å and in all at 3.87 Å. The pairs that O bridges at over 140° are Cu–O–Cu at 3.87 Å (170°) and 3.88 Å (167°), all opposed.", "This is the lowest state found from 13 collinear starts. The list's distances and energies, per Cu, are from rougher runs with fewer k-points, on the structure relaxed from parallel spins. With the two compared states relaxed and with the full k-points, this state lies 68 meV per Cu below the state without moments. The list leaves out further states, from −32 up. In the list, the state at 0 is a metal.", "Without a U, the gap in r²SCAN of a compound with moments on an open d shell can be several times too narrow."]}}